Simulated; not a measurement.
{"formula": "Ag2HgSiTe3Se", "space_group": "Cm", "property": "surface energy and band edges", "of": {"face": "(1 1 0)", "terminations": ["half a plane of Hg, with Te at 0.50 Å beneath it as cut", "half a plane of Hg, with Te at 1.34 Å beneath it as cut"]}, "method": {"name": "r²SCAN+rVV10 on a slab", "program": "dft"}, "notes": ["The cut leaves half of one plane on each side, and a face that ends in a whole plane can have very different values.", "The cut breaks 4.7 Ag–Te (2.72 to 2.80 Å), 3.6 Hg–Te (2.79 to 2.80 Å) and 1.2 Hg–Se (3.16 Å) bonds per nm², for the two new faces together.", "The slab's two sides differ, so its energy and stress are their means, and any pair of numbers is in the order of the terminations.", "The slab is bare and stoichiometric. A learned potential (PET-OMat) chose its cut and starting positions, from which r²SCAN+rVV10 relaxed it, with its middle held.", "The values leave out spin–orbit coupling.", "The remaining notes are on the crystal's structure and ground state.", "r²SCAN+rVV10 puts Cu's and Ag's filled d levels too high, so such a compound's gap is typically 0.6 to 1.1 eV too narrow, and can close."], "caution": "Some of these results are doubtful; see the notes after them.", "structure": {"cell": {"a": 8.889, "b": 8.701, "c": 7.447, "beta": 125.55}, "sites": [["Ag", "4b", 0, 0.2259, 0], ["Hg", "2a", 0.4059, 0, 0.4877], ["Si", "2a", 0.9628, 0, 0.532], ["Te", "2a", 0.3158, 0, 0.7897], ["Te", "4b", 0.3719, 0.2748, 0.27], ["Se", "2a", 0.8376, 0, 0.7218]], "relaxed_in": "r²SCAN+rVV10", "starting_structure": "a calculated one from the Open Quantum Materials Database", "slab": {"atoms": 64, "thickness_A": 22.2, "surface_cell": {"a": 7.46, "b": 11.52, "gamma": 78.7}}}, "values": {"mean_surface_energy_J_per_m2": null, "ionisation_energy_eV": null, "electron_affinity_eV": null}, "ground_state": {"method": "r²SCAN+rVV10", "program": "dft", "energy_above_hull_meV_per_atom": 45, "magnetic_order": "none"}, "notes_on_the_results": {"notes": ["More than 3.5 Å below the face, neighbouring atoms move 0.5 Å against each other as the slab relaxes, so it may no longer be a piece of this crystal. So its figures are unreliable, and none is given as a value.", "The remaining notes are on the crystal's structure and ground state.", "The crystal's relaxation moved far from the starting structure."], "on_the_method": {"known_error": "None applies, since it gives no value."}}, "run_times": {"this_property": ["The learned potential PET-OMat, first guess at the structure, which DFT may not use (8 atoms): 9 s on 4 vCPUs (AMD EPYC).", "The learned potential PET-OMat, screening and relaxations of candidate slabs, 4 runs (at most 128 atoms): from 67 s (1 face) to 5.6 min (12 faces) on 16 vCPUs, summing to 11 min.", "r²SCAN+rVV10 single point, 24 runs: from 27 s (16 atoms, 64 k-points) to 9.4 min (64 atoms, 40 k-points, cell with vacuum) on 16 vCPUs (AMD EPYC), summing to 69 min.", "r²SCAN+rVV10 single point, 4 runs: from 22 s (8 atoms, 150 k-points) to 87 s (16 atoms, 84 k-points) on 4 vCPUs, summing to 3.2 min.", "r²SCAN+rVV10 single point (48 atoms, 12 k-points, cell with vacuum): 5 s on one H100 GPU.", "r²SCAN+rVV10 relaxation in a fixed cell, 5 runs (6 k-points, cell with vacuum): from 83 s (48 atoms, 7 steps) to 3.3 min (64 atoms, 9 steps) on 16 vCPUs (AMD EPYC), summing to 13 min.", "r²SCAN+rVV10 relaxation in a fixed cell (48 atoms, 6 k-points, cell with vacuum, 6 steps): 8 s on one H100 GPU.", "r²SCAN+rVV10 single point with band energies, 3 runs (64 atoms, 12 k-points, bands at 17 k-points, cell with vacuum): 4.2 to 4.5 min each on 16 vCPUs (AMD EPYC), summing to 13 min.", "r²SCAN+rVV10 single point with band energies (8 atoms, 75 k-points, bands at 1 k-point): 16 s on 4 vCPUs (AMD EPYC).", "HSE06 single point with band energies (8 atoms, 75 k-points, bands at 3 k-points): 34 s on 16 vCPUs (AMD EPYC).", "HSE06 single point (8 atoms, 75 k-points): 1.8 min on 16 vCPUs (Intel Xeon).", "HSE06 single point (48 atoms, 6 k-points, cell with vacuum): 47 min on 32 vCPUs (AMD EPYC).", "Together these used 54 vCPU-hours and 13 s of an H100.", "These runs were for 7 cuts of its faces together."]}}